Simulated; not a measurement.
{"formula": "Sc6RuGa2", "space_group": "P-62m", "property": "electric field gradients and quadrupole couplings", "method": {"name": "r²SCAN", "program": "dft", "known_error": "In our tests on 74 crystals, none a known magnet or with a U, 83 quadrupole couplings lay typically 10% from the measured ones, but small ones can be far off, and in four salts with nearly degenerate d orbitals Fe's Mössbauer splittings were mostly 1.6 to 3 times too large."}, "notes": ["The gradients are for atoms at rest. Vzz is the tensor's principal value of largest size. A coupling is the size of eQVzz/h, for the isotope's tabulated quadrupole moment Q (Stone, IAEA, INDC(NDS)-0833, 2021). A site's number counts its element's sites in the structure's order.", "The gradients are those of the magnetic state, whose order, uneven filling of the orbitals or slight distortion can give a site a gradient or an asymmetry that the structure's symmetry forbids. Where it makes a site's atoms differ, the largest is given. An NQR line leaves out the hyperfine field of that order, which would split it."], "caution": "Some of these results are doubtful; see the notes after them.", "structure": {"cell": {"a": 7.621, "c": 3.712}, "sites": [["Sc", "3f", 0.4006, 0, 0], ["Sc", "3g", 0.7498, 0, 0.5], ["Ru", "1a", 0, 0, 0], ["Ga", "2d", "1/3", "2/3", 0.5]], "relaxed_in": "r²SCAN", "starting_structure": "a calculated one from the Alexandria database"}, "values": {"sites": {"Sc1": {"Vzz_1e21_V_per_m2": -0.84, "asymmetry": 0.07, "isotope": "45Sc", "quadrupole_coupling_size_MHz": 4.46, "highest_NQR_line_MHz": 0.956}, "Sc2": {"Vzz_1e21_V_per_m2": 1.64, "asymmetry": 0.15, "isotope": "45Sc", "quadrupole_coupling_size_MHz": 8.7, "highest_NQR_line_MHz": 1.86}, "Ru": {"Vzz_1e21_V_per_m2": 9.24, "asymmetry": 0.0, "isotope": "101Ru", "quadrupole_coupling_size_MHz": 103, "highest_NQR_line_MHz": 30.8}, "Ga": {"Vzz_1e21_V_per_m2": 8.9, "asymmetry": 0.0, "Vzz_axis": "along c", "isotope": "69Ga", "quadrupole_coupling_size_MHz": 36.8, "highest_NQR_line_MHz": 18.4}}}, "ground_state": {"method": "r²SCAN", "program": "dft", "energy_above_hull_meV_per_atom": 35, "magnetic_order": "ferromagnetic", "kind_of_order_is_decided_in_this_method": false}, "notes_on_the_results": {"notes": ["By Löwdin's projections, Ga's p orbital along the axis of Vzz holds 0.84 electrons, and the two across it 1.06 each on average. These counts move charge from anions to cations, so they compare only between sites with like neighbours, and to about 0.03 electron. In our tests such counts followed large changes of a gradient, but not always those of about 10%.", "At Sc1, Sc2 and Ru, a coarser mesh of k-points may change the gradient by up to a quarter, or by 0.04 × 10²¹ V/m² where it is small.", "The remaining notes are on the crystal's structure and ground state.", "The magnetic order is undecided, since the lowest states are too close to rank with confidence. DFT often gives a metal weak moments that the real one lacks, so this one's may not be real."]}, "run_times": {"this_property": ["r²SCAN single point with electric field gradients, 2 runs (9 atoms, spin-polarised): 62 s (1,377 k-points) and 1.7 min (2,662 k-points) on 16 vCPUs (AMD EPYC).", "r²SCAN single point (9 atoms, 637 k-points, spin-polarised): 1.8 min on 4 vCPUs (AMD EPYC).", "Together these used 51 vCPU-minutes."]}}